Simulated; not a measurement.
{"formula": "Ba4Ru3NbO12", "space_group": "R-3m", "property": "Bader charges", "method": {"name": "r²SCAN, with Bader's analysis of the density", "program": "our DFT code", "known_error": "In our tests on over 100 crystals, our DFT code's and VASP's mean charges of an element differed by 0.01 e in the median, and by about 0.3 e at most, in perchlorates, where our DFT code's match a calculation with all the electrons."}, "notes": ["Sites are numbered by element in the order of the structure's list, and are given only where an element's atoms differ by 0.05 e or more.", "A Bader charge is not an oxidation state: in a salt it's usually smaller, and in an alloy it also counts how the atoms share the space.", "Our own script averages the atoms' charges, and gives any maximum of the density on a bond between two like atoms of a non-metal or metalloid to those atoms.", "Electrons between the atoms, as in an electride, count as an atom's unless the density has a maximum there.", "The remaining notes are on the crystal's structure and ground state.", "Without a U, r²SCAN can turn an insulating oxide or halide with moments into a metal.", "r²SCAN can give a metal moments that are too large, or that the real one lacks, and can choose the wrong order."], "caution": "The crystal's structure or ground state is in some doubt; see the notes after the results.", "values": {"mean_charges_e": {"Ba": 1.62, "Ru": 1.64, "Nb": 2.77, "O": -1.18}, "charges_of_unlike_sites_e": {"Ru1": 1.56, "Ru2": 1.69, "O1": -1.12, "O2": -1.24}, "mean_basin_volumes_Å3": {"Ba": 21.9, "Ru": 10.6, "Nb": 9.0, "O": 12.2}}, "structure": {"cell": {"a": 5.767, "c": 28.645}, "sites": [["Ba", "6c", 0, 0, 0.2139], ["Ba", "6c", 0, 0, 0.3708], ["Ru", "3a", 0, 0, 0], ["Ru", "6c", 0, 0, 0.088], ["Nb", "3b", 0, 0, 0.5], ["O", "18h", 0.1564, 0.8436, 0.9556], ["O", "18h", 0.1643, 0.8357, 0.5394]], "relaxed_in": "r²SCAN", "starting_structure": "a calculated one from the Open Quantum Materials Database"}, "ground_state": {"method": "r²SCAN", "program": "our DFT code", "energy_above_hull_meV_per_atom": 0, "magnetic_order": "antiferromagnetic"}, "notes_on_the_results": {"notes": ["The remaining notes are on the crystal's structure and ground state.", "The Ru ions lie on a symmetry axis and, by a rough count from the net moment, may have their d level partly filled. Uniform strains that split it led to no clearly lower state, but no run started from a Jahn–Teller distortion that alternates from ion to ion. So r²SCAN could have missed a gap that needs such a distortion, or an order of the orbitals or charges.", "In its magnetic order, a distortion shifts atoms by up to 0.02 Å, which is averaged out in the structure that is given.", "The ground state leaves out spin–orbit coupling, which is strong on Ru, and can change or remove the moments, and with them the order and any gap."]}, "run_times": {"this_property": ["Our DFT code, r²SCAN single point with Bader charges (40 atoms, 196 k-points, spin-polarised): 2.8 min on 16 vCPUs (AMD EPYC)."]}}